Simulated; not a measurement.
{"formula": "SrMgSn(PO4)2", "space_group": "P-1", "property": "electric field gradients and quadrupole couplings", "method": {"name": "r²SCAN", "program": "dft", "known_error": "In our tests on 74 crystals, 83 quadrupole couplings of various elements lay typically 10% from the measured ones, and within 25% four times in five, though small ones can be far off."}, "notes": ["The gradients are for atoms at rest. Vzz is the tensor's principal value of largest size. A coupling is the size of eQVzz/h, for the isotope's tabulated quadrupole moment Q (Stone, IAEA, INDC(NDS)-0833, 2021). A site's number counts its element's sites in the structure's order.", "Spin–orbit coupling is left out, which can move the gradients at and beside Sn. In our tests it moved some heavy elements' by next to nothing, and Bi's in Bi₂Se₃ by over half.", "The remaining notes are on the crystal's structure and ground state.", "The gap in r²SCAN is typically 20 to 30% too narrow, by our tests."], "caution": "Some of these results are doubtful; see the notes after them.", "structure": {"cell": {"a": 5.393, "b": 8.337, "c": 9.518, "alpha": 110.28, "beta": 106.14, "gamma": 92.78}, "sites": [["Sr", "2i", 0.1065, 0.2588, 0.5049], ["Mg", "2i", 0.3832, 0.6963, 0.8863], ["Sn", "2i", 0.0182, 0.8381, 0.1218], ["P", "2i", 0.1809, 0.5157, 0.2458], ["P", "2i", 0.4484, 0.9821, 0.7361], ["O", "2i", 0.0517, 0.6019, 0.8995], ["O", "2i", 0.1399, 0.7073, 0.2743], ["O", "2i", 0.1621, 0.4877, 0.3921], ["O", "2i", 0.2394, 0.0436, 0.6328], ["O", "2i", 0.312, 0.0631, 0.3198], ["O", "2i", 0.3126, 0.8277, 0.7532], ["O", "2i", 0.4417, 0.4887, 0.2128], ["O", "2i", 0.4144, 0.8671, 0.0988]], "relaxed_in": "r²SCAN", "starting_structure": "a calculated one from the Alexandria database"}, "values": {"sites": {"Sr": {"Vzz_1e21_V_per_m2": 8.61, "asymmetry": 0.81, "isotope": "87Sr", "quadrupole_coupling_size_MHz": 63.5, "highest_NQR_line_MHz": 10.0}, "Mg": {"Vzz_1e21_V_per_m2": 2.17, "asymmetry": 0.61, "Vzz_axis": "at 70° to its shortest bond (to O)", "isotope": "25Mg", "quadrupole_coupling_size_MHz": 10.4, "highest_NQR_line_MHz": 2.95}, "Sn": {"Vzz_1e21_V_per_m2": -25.1, "asymmetry": 0.18}, "P1": {"Vzz_1e21_V_per_m2": -2.33, "asymmetry": 0.78}, "P2": {"Vzz_1e21_V_per_m2": 3.13, "asymmetry": 0.73}, "O1": {"Vzz_1e21_V_per_m2": 8.48, "asymmetry": 0.41, "isotope": "17O", "quadrupole_coupling_size_MHz": 5.25, "highest_NQR_line_MHz": 1.53}, "O2": {"Vzz_1e21_V_per_m2": 9.46, "asymmetry": 0.39, "isotope": "17O", "quadrupole_coupling_size_MHz": 5.85, "highest_NQR_line_MHz": 1.71}, "O3": {"Vzz_1e21_V_per_m2": 7.9, "asymmetry": 0.12, "isotope": "17O", "quadrupole_coupling_size_MHz": 4.89, "highest_NQR_line_MHz": 1.46}, "O4": {"Vzz_1e21_V_per_m2": 7.59, "asymmetry": 0.19, "isotope": "17O", "quadrupole_coupling_size_MHz": 4.7, "highest_NQR_line_MHz": 1.4}, "O5": {"Vzz_1e21_V_per_m2": 8.13, "asymmetry": 0.62, "isotope": "17O", "quadrupole_coupling_size_MHz": 5.03, "highest_NQR_line_MHz": 1.42}, "O6": {"Vzz_1e21_V_per_m2": 8.37, "asymmetry": 0.23, "isotope": "17O", "quadrupole_coupling_size_MHz": 5.18, "highest_NQR_line_MHz": 1.54}, "O7": {"Vzz_1e21_V_per_m2": 8.98, "asymmetry": 0.29, "isotope": "17O", "quadrupole_coupling_size_MHz": 5.56, "highest_NQR_line_MHz": 1.64}, "O8": {"Vzz_1e21_V_per_m2": 8.05, "asymmetry": 0.69, "isotope": "17O", "quadrupole_coupling_size_MHz": 4.98, "highest_NQR_line_MHz": 1.39}}}, "ground_state": {"method": "r²SCAN", "program": "dft", "energy_above_hull_meV_per_atom": 45, "magnetic_order": "none"}, "notes_on_the_results": {"notes": ["Where the asymmetry is near 1, Vzz's sign and axis say little.", "The remaining notes are on the crystal's structure and ground state.", "The crystal's relaxation moved far from the starting structure."]}, "run_times": {"this_property": ["r²SCAN single point with electric field gradients (26 atoms, 112 k-points): 26 s on 16 vCPUs (AMD EPYC)."]}}